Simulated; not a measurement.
{"formula": "Sr2Y3Te6", "space_group": "C2/m", "property": "electric field gradients and quadrupole couplings", "method": {"name": "r²SCAN+rVV10", "program": "dft", "known_error": "In our tests on 74 crystals, 83 quadrupole couplings of various elements lay typically 10% from the measured ones, and within 25% four times in five, though small ones can be far off."}, "notes": ["The gradients are for atoms at rest. Vzz is the tensor's principal value of largest size. A coupling is the size of eQVzz/h, for the isotope's tabulated quadrupole moment Q (Stone, IAEA, INDC(NDS)-0833, 2021). A site's number counts its element's sites in the structure's order.", "Spin–orbit coupling is left out, which can move the gradients at and beside Te. In our tests it moved some heavy elements' by next to nothing, and Bi's in Bi₂Se₃ by over half."], "caution": "Some of these results are doubtful; see the notes after them.", "values": {"sites": {"Sr": {"Vzz_1e21_V_per_m2": -0.75, "asymmetry": 0.13, "Vzz_axis": "at 51° to its shortest bond (to Te)", "isotope": "87Sr", "quadrupole_coupling_size_MHz": 5.56, "highest_NQR_line_MHz": 0.925}, "Y1": {"Vzz_1e21_V_per_m2": -1.01, "asymmetry": 0.93}, "Y2": {"Vzz_1e21_V_per_m2": 0.7, "asymmetry": 0.6}, "Te1": {"Vzz_1e21_V_per_m2": -1.29, "asymmetry": 0.36}, "Te2": {"Vzz_1e21_V_per_m2": -1.32, "asymmetry": 0.43}}}, "structure": {"cell": {"a": 7.628, "b": 13.218, "c": 7.985, "beta": 108.67}, "sites": [["Sr", "4g", 0, 0.1661, 0], ["Y", "2c", 0, 0, 0.5], ["Y", "4h", 0, 0.3316, 0.5], ["Te", "4i", 0.261, 0, 0.2684], ["Te", "8j", 0.2473, 0.1641, 0.7334]], "relaxed_in": "r²SCAN+rVV10", "starting_structure": "a calculated one from the Alexandria database"}, "ground_state": {"method": "r²SCAN+rVV10", "program": "dft", "energy_above_hull_meV_per_atom": 13, "magnetic_order": "none"}, "notes_on_the_results": {"notes": ["At Y1, Y2, Te1 and Te2, a coarser mesh of k-points may change the gradient by up to a quarter, or by 0.04 × 10²¹ V/m² where it is small.", "Where the asymmetry is near 1, Vzz's sign and axis say little."]}, "run_times": {"this_property": ["r²SCAN+rVV10 single point with electric field gradients, 2 runs (11 atoms): 18 s (294 k-points) and 35 s (567 k-points) on 16 vCPUs (AMD EPYC)."]}}